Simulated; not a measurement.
{"formula": "Li2SrNpSe4", "space_group": "P2/m", "property": "refractive index and optical absorption", "method": {"name": "r²SCAN by independent particles, moved to HSE06's gap, without excitons, local fields, phonons or spin–orbit coupling", "program": "dft", "known_error": "We have no test on magnets, and in our tests on 54 other crystals with direct gaps over 1.2 eV, it missed the refractive index measured below the gap by 3% on average."}, "notes": ["In a magnet one shift for all transitions is crude, and those within an ion's own shell, which colour many such crystals, are missing. With Np, spin–orbit coupling could lower the edge by anything from almost nothing to about 1.2 eV, and no value from this spectrum is corrected for that. If p, d or f levels of Np form a band edge, spin–orbit coupling mixes them, which can brighten a weak or forbidden transition, though not one that parity forbids. r²SCAN misplaces the f levels of Np, so the transitions from or to them are unreliable.", "Spin–orbit coupling, which is left out, splits a partly filled f shell, and may change the gap and this spectrum markedly.", "The onsets share the error of HSE06's gap. We have no test on such magnets, and in our tests on four magnetic dioxides of actinides HSE06 missed the measured gap by 0.3 eV on average.", "The remaining notes are on the crystal's structure and ground state.", "A partly filled 5f shell has several states in r²SCAN, and a calculation can end in one that is up to 0.1 eV per atom above the lowest, with another gap and another ranking of the magnetic orders.", "The ground state's moments on neptunium are the spins alone, without the orbital moments that spin–orbit coupling brings. The real moments on neptunium, and their order, may be quite different, or they may vanish.", "r²SCAN puts the filled 5f levels of neptunium too high and the empty ones too low, so the real gap may be much wider than r²SCAN's.", "r²SCAN can choose the wrong magnetic order, or give one to a crystal that really has none."], "caution": "Some of these results are doubtful; see the notes after them.", "values": {"refractive_index_at_long_wavelengths": 2.44, "electronic_permittivity": 5.96, "refractive_index_at_589_nm": 2.82, "refractive_index_at_589_nm_by_polarisation": {"at 55° from c": 2.65, "along b": 2.88, "at 34° from a": 2.94}, "birefringence_at_long_wavelengths": 0.179, "birefringence_at_589_nm": 0.292, "abbe_number": null, "onset_of_direct_absorption_at_1_per_μm_eV": 2.09, "onset_above_band_gap_eV": 0.29, "onset_of_direct_absorption_at_10_per_μm_eV": 2.53, "direct_absorption_at_589_nm_per_μm": 1.2, "efficiency_of_an_ideal_solar_cell_0.5_μm_thick_by_direct_absorption_percent": 17.4}, "structure": {"cell": {"a": 6.925, "b": 4.196, "c": 7.36, "beta": 110.45}, "sites": [["Li", "1a", 0, 0, 0], ["Li", "1f", 0, 0.5, 0.5], ["Sr", "1e", 0.5, 0.5, 0], ["Np", "1g", 0.5, 0, 0.5], ["Se", "2m", 0.2451, 0, 0.721], ["Se", "2n", 0.2447, 0.5, 0.2646]], "relaxed_in": "r²SCAN", "starting_structure": "a calculated one from the Alexandria database"}, "ground_state": {"method": "r²SCAN", "program": "dft", "energy_above_hull_meV_per_atom": 44, "magnetic_order": "antiferromagnetic"}, "notes_on_the_results": {"notes": ["Every transition is moved up by 0.82 eV, which makes the least direct gap 2.05 eV, as in HSE06. The band gap in HSE06 is 1.81 eV, and without phonons nothing is absorbed between the two.", "The transition across r²SCAN's least direct gap is weak: its Kane energy 2|p|²/m is 0.03 eV, as a mean over polarisations. The first transition at that point whose mean Kane energy is 1 eV or more lies 2.57 eV higher.", "The polarisations' onsets lie close together: their spread, from where one reaches 1 per μm to where all do, is 0.06 eV.", "Up to 9 eV, the mean ε₂, smoothed by 0.1 eV, has peaks of 5.5 at 4.9 eV and 7.8 at 7.5 eV.", "Light of 589 nm lies above the direct gap, so the index there is the real part of a complex one, which we haven't tested and which can change fast with the wavelength. The mean index rises by 0.1374 from 656 to 486 nm, for an Abbe number of 13.3, which doesn't count, since the crystal absorbs at or near those wavelengths.", "Sunlight (AM1.5G) offers 19.5 mA/cm² above the band gap of 1.81 eV, of which a film 500 nm thick on a mirror, with no reflection at its front, absorbs 12.7 by direct transitions. With only the radiative loss of a perfect absorber with that gap, a film's efficiency would be 17.4%."]}, "run_times": {"this_property": ["HSE06 single point with band energies, with its SCF unconverged, 2 runs (16 atoms, 30 k-points, bands at 9 k-points, spin-polarised): 2.4 to 4.5 min each on 16 vCPUs (Intel Xeon).", "PBEsol+U single point, 2 runs (16 atoms, 8 k-points, spin-polarised): 14 s to 2.3 min each on 4 vCPUs (Intel Xeon).", "PBEsol+U search for the lowest filling of the orbitals (16 atoms, 8 k-points, spin-polarised, light settings): 98 s on 4 vCPUs (Intel Xeon).", "HSE06 single point with band energies (16 atoms, 30 k-points, bands at 9 k-points, spin-polarised): 23 min on 32 vCPUs (Intel Xeon).", "r²SCAN single point with independent-particle optics, 2 runs (16 atoms, 100 k-points, spin-polarised): 5.9 min (1 k-point for the optics, 59 empty bands) and 7.5 min (107 empty bands, k·p interpolation between the k-points) on 16 vCPUs.", "Together these used 18 vCPU-hours."]}}